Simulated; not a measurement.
{"material": "AuSb₂ on 6H-SiC(000-1)", "family": "contacts to silicon carbide", "design": {"semiconductor": "6H-SiC", "face": "(000-1)", "contact": "AuSb2"}, "name": "AuSb₂ on 6H-SiC(000-1)", "semiconductor": "6H-SiC", "semiconductor_face": "(000-1)", "contact": "AuSb2", "contact_structure": "relaxed from COD 9016730", "contact_space_group": "Pa-3", "spin": "none, so any magnetic order is left out", "terminating_element": null, "segregated_element": null, "method": "Periodic cells of alternating semiconductor and contact, each with two interfaces and its own orientation of the contact, which takes the strain. The learned potential PET-MAD chose each cell's endings and arrangement. Our DFT code then relaxed all but the semiconductor's middle in r²SCAN (PAW, 480 eV). A barrier joins r²SCAN's Fermi level to the bulk's HSE06 band edges through the electrostatic potential in that middle, with spin–orbit coupling in the valence edge. It is the named face's, and the interface energy is the mean of that face's and the opposite one's. The interface energy is against the bulk semiconductor and the strained contact, whose strain energy is the learned potential's, at the chemical potentials given, which are in the middle of any range that is left free, and against the pure element for any added atoms. That with no reservoir has each cell at the potentials that favour it least, of those that the two crystals allow. A relaxation has settled once its forces are under 0.12 eV/Å and the next step promises under 0.03 eV, or once they are under 0.35 eV/Å and two steps have gained under 0.03 eV.", "check_against_measurements": {"summary": "This method failed its comparison with measurements on such contacts. Against 8 published barriers of cleanly laid or reacted contacts on bare 6H-SiC, it was 0.39 eV off (root mean square), and 0.18 eV too high on average. Seven more, on oxygen-covered 3C-SiC, were 0.71 eV too low. Over all 15, the difference between two contacts was 0.51 eV off, which is worse than the 0.41 eV of predicting none, and had the right sign in only 12 of 23 pairs that differ by 0.2 eV or more. Most compounds, and interface energies, are unchecked. The calculated gaps are 0.11 to 0.14 eV under the measured ones in Hara's thesis (Kyoto University). So these values are this method's, and aren't known to be a real contact's.", "properties": {}}, "notes": ["with one cell, the barrier is that of the arrangement found, and another search could give a different one", "on this polar face the barrier is rough, as the potential's slope in the semiconductor's middle is followed in a straight line to the face", "every interface is clean and at 0 K; the search lets the outer 3 to 4 Å of each crystal mix, which for a reactive metal can take up most or all of the contact, as that may be only 11 Å thick", "the search is short and can miss the lowest arrangement, and the barriers have no image lowering or band bending", "the k-mesh is shifted to leave out the zone's centre, so states at a band's very edge aren't sampled; a negative barrier means that the Fermi level lies in the band, and its size is rough", "VASP supplied the band edges' small steps from the k-mesh to the true extrema, and the spin–orbit shift", "the search could add or remove outer atoms, so the element that meets the contact needn't be the one that usually ends this face"], "electron_barrier_eV": 1.7, "hole_barrier_eV": 1.2, "hse06_band_gap_eV": 2.91, "interface_energy_J_per_m2": 1.63, "interface_energy_with_no_reservoir_J_per_m2": 1.96, "values_are": "means over the cells", "cells_without_a_result": 0, "barrier_standard_error_eV": 0.27, "barrier_standard_error_is": "from the 0.27 eV by which such a contact's cells usually scatter", "chemical_potentials_against_the_elements_eV": {"Si": -0.36, "C": -0.36, "Au": -0.09, "Sb": -0.04}, "cells": [{"contact_face": "(111)", "contact_strains_percent": [-3.1, -3.1], "area_angstrom2": 73.8, "formula": "C72Au19Sb25Si79", "electron_barrier_eV": 1.7, "hole_barrier_eV": 1.2, "interface_energy_J_per_m2": 1.63, "rough_electron_barrier_at_the_opposite_face_eV": 1.28, "k_mesh": [4, 4, 1], "largest_force_eV_per_angstrom": 0.102, "relaxation_settled": true, "thickest_mixed_layer_angstrom": 0.0, "contact_atoms": 44, "contact_atoms_over_3.6_angstrom_from_the_semiconductors": 28, "structure_from_the_learned_potential": {"lattice_angstrom": [[9.23, 0.0, 0.0], [4.615, 7.993, 0.0], [2.863, 0.721, 36.862]], "species": ["Sb", "Sb", "Sb", "Sb", "Sb", "Sb", "Sb", "Sb", "Au", "Au", "Au", "Au", "Au", "Au", "Si", "Si", "Si", "Si", "Si", "Si", "Si", "Si", "Si", "C", "C", "C", "C", "C", "C", "C", "C", "C", "Si", "Si", "Si", "Si", "Si", "Si", "Si", "Si", "Si", "C", "C", "C", "C", "C", "C", "C", "C", "C", "Si", "Si", "Si", "Si", "Si", "Si", "Si", "Si", "Si", "C", "C", "C", "C", "C", "C", "C", "C", "C", "Si", "Si", "Si", "Si", "Si", "Si", "Si", "Si", "Si", "C", "C", "C", "C", "C", "C", "C", "C", "C", "Si", "Si", "Si", "Si", "Si", "Si", "Si", "Si", "Si", "C", "C", "C", "C", "C", "C", "C", "C", "C", "Si", "Si", "Si", "Si", "Si", "Si", "Si", "Si", "Si", "C", "C", "C", "C", "C", "C", "C", "C", "C", "Si", "Si", "Si", "Si", "Si", "Si", "Si", "Si", "Si", "C", "C", "C", "C", "C", "C", "C", "C", "C", "Si", "Si", "Si", "Si", "Si", "Si", "Si", "Si", "Si", "C", "C", "C", "C", "C", "C", "C", "C", "C", "Si", "Si", "Si", "Si", "Si", "Si", "Si", "Au", "Au", "Au", "Au", "Au", "Sb", "Sb", "Sb", "Sb", "Sb", "Sb", "Sb", "Sb", "Au", "Au", "Au", "Au", "Sb", "Sb", "Sb", "Sb", "Sb", "Sb", "Sb", "Sb", "Au", "Au", "Au", "Au", "Sb"], "cartesian_positions_angstrom": [[4.513, 3.959, -15.814], [4.198, -0.092, -15.729], [9.817, 2.031, -15.718], [6.048, 7.306, -15.424], [11.468, 5.497, -15.148], [6.526, 1.607, -13.006], [7.702, 4.664, -12.978], [2.981, 1.92, -12.925], [4.616, 4.251, -12.904], [9.356, 1.815, -12.893], [9.107, 7.362, -12.908], [12.223, 6.97, -12.822], [10.599, 4.539, -12.753], [5.96, 6.953, -12.768], [4.606, 4.427, -10.449], [9.218, 7.129, -10.457], [9.243, 1.771, -10.431], [6.19, 1.773, -10.387], [10.747, 4.441, -10.377], [12.311, 7.103, -10.402], [7.694, 4.457, -10.375], [6.142, 7.092, -10.391], [3.075, 1.787, -10.338], [10.753, 6.234, -9.78], [6.152, 3.554, -9.781], [4.631, 0.903, -9.773], [9.219, 3.542, -9.755], [1.538, 0.882, -9.755], [4.606, 6.196, -9.762], [3.069, 3.567, -9.751], [7.716, 0.881, -9.756], [7.698, 6.235, -9.758], [6.152, 3.555, -7.88], [10.763, 6.224, -7.881], [4.611, 6.21, -7.874], [4.623, 0.892, -7.874], [9.227, 3.548, -7.868], [1.537, 0.887, -7.866], [3.074, 3.562, -7.864], [7.701, 0.886, -7.869], [7.697, 6.225, -7.873], [4.615, 2.669, -7.253], [10.772, 7.997, -7.251], [9.23, 5.33, -7.252], [7.688, 2.664, -7.25], [6.156, 5.329, -7.255], [1.537, 2.664, -7.248], [3.083, 0.006, -7.251], [12.3, 5.335, -7.247], [4.618, 7.988, -7.246], [0.003, -0.002, -5.351], [1.539, 2.665, -5.351], [3.075, 5.332, -5.351], [3.079, 0.002, -5.353], [4.617, 2.666, -5.353], [6.155, 5.33, -5.355], [6.155, 0.002, -5.353], [7.691, 2.665, -5.352], [9.231, 5.33, -5.354], [7.694, 0.888, -4.721], [9.23, 3.553, -4.722], [10.768, 6.219, -4.72], [1.54, 0.889, -4.721], [3.077, 3.554, -4.722], [4.616, 6.216, -4.721], [4.616, 0.89, -4.722], [6.154, 3.554, -4.721], [7.693, 6.218, -4.723], [7.692, 0.888, -2.831], [9.23, 3.553, -2.831], [10.768, 6.217, -2.831], [1.538, 0.888, -2.831], [3.077, 3.553, -2.831], [4.615, 6.217, -2.831], [4.615, 0.888, -2.831], [6.153, 3.553, -2.831], [7.692, 6.217, -2.831], [6.153, 1.776, -2.204], [7.692, 4.441, -2.204], [9.23, 7.105, -2.204], [9.23, 1.776, -2.204], [10.768, 4.441, -2.204], [12.307, 7.105, -2.204], [3.077, 1.776, -2.204], [4.615, 4.441, -2.204], [6.153, 7.105, -2.204], [6.153, 1.776, -0.317], [7.692, 4.441, -0.317], [9.23, 7.105, -0.317], [9.23, 1.776, -0.317], [10.768, 4.441, -0.317], [12.307, 7.105, -0.317], [3.077, 1.776, -0.317], [4.615, 4.441, -0.317], [6.153, 7.105, -0.317], [0.0, 0.0, 0.307], [1.538, 2.664, 0.307], [3.077, 5.329, 0.307], [3.077, 0.0, 0.307], [4.615, 2.664, 0.307], [6.153, 5.329, 0.307], [6.153, 0.0, 0.307], [7.692, 2.664, 0.307], [9.23, 5.329, 0.307], [0.0, 0.0, 2.2], [1.538, 2.664, 2.2], [3.077, 5.329, 2.2], [3.077, 0.0, 2.2], [4.615, 2.664, 2.2], [6.153, 5.329, 2.2], [6.153, 0.0, 2.2], [7.692, 2.664, 2.2], [9.23, 5.329, 2.2], [6.153, 1.776, 2.831], [7.692, 4.441, 2.831], [9.23, 7.105, 2.831], [9.23, 1.776, 2.831], [10.768, 4.441, 2.831], [12.307, 7.105, 2.831], [3.077, 1.776, 2.831], [4.615, 4.441, 2.831], [6.153, 7.105, 2.831], [6.155, 1.766, 4.729], [7.697, 4.434, 4.71], [9.231, 7.112, 4.72], [9.243, 1.767, 4.739], [10.769, 4.439, 4.714], [12.307, 7.112, 4.724], [3.061, 1.77, 4.739], [4.609, 4.436, 4.715], [6.151, 7.111, 4.722], [7.699, 0.888, 5.382], [9.227, 3.552, 5.318], [10.77, 6.222, 5.333], [1.536, 0.862, 5.398], [3.08, 3.555, 5.329], [4.616, 6.217, 5.341], [4.608, 0.894, 5.37], [6.154, 3.548, 5.331], [7.689, 6.215, 5.325], [7.699, 6.212, 7.197], [6.154, 3.543, 7.207], [4.605, 6.213, 7.223], [10.77, 6.243, 7.225], [9.294, 3.524, 7.215], [3.012, 3.53, 7.234], [4.619, 0.895, 7.283], [7.688, 0.885, 7.306], [1.537, 0.909, 7.375], [9.242, 5.319, 7.776], [1.537, 2.659, 7.799], [6.144, 0.007, 7.837], [12.292, 5.324, 7.816], [6.156, 5.321, 7.822], [7.704, 2.691, 7.855], [4.606, 2.695, 7.868], [7.714, 7.957, 7.914], [13.829, 7.955, 7.96], [9.028, 5.305, 9.628], [7.942, 3.138, 9.659], [6.194, 5.001, 9.672], [3.273, 5.321, 9.685], [4.393, 3.146, 9.681], [8.094, 7.59, 9.736], [13.51, 7.599, 9.818], [10.684, 7.866, 10.026], [6.237, 6.935, 11.21], [8.096, 1.427, 11.328], [3.824, 1.44, 11.33], [10.717, 5.266, 11.371], [6.125, 3.228, 12.102], [8.369, 5.212, 12.88], [11.604, 7.426, 12.903], [2.57, 3.327, 12.913], [4.862, 6.139, 13.597], [8.196, 7.968, 13.685], [9.427, 2.005, 13.746], [5.961, 2.727, 14.964], [10.523, 8.051, 15.39], [3.668, 4.122, 15.362], [5.947, 8.02, 15.316], [8.351, 3.985, 15.436], [10.599, 5.4, 16.022], [2.451, 2.043, 16.829], [12.916, 8.06, 16.914], [7.028, 5.986, 16.841], [4.81, 0.813, 17.845], [8.237, 2.729, 17.959], [4.744, 4.67, 17.934], [10.538, 5.408, 18.891], [10.59, 2.797, 19.394], [8.178, 6.695, 19.203], [5.943, 2.759, 19.592], [12.787, 6.757, 19.373], [1.299, 0.169, 19.707]]}, "structure_relaxed_in_r2scan": {"lattice_angstrom": [[9.23, 0.0, 0.0], [4.615, 7.993, 0.0], [2.795, 0.692, 36.892]], "species": ["Sb", "Sb", "Sb", "Sb", "Sb", "Sb", "Sb", "Sb", "Au", "Au", "Au", "Au", "Au", "Au", "Si", "Si", "Si", "Si", "Si", "Si", "Si", "Si", "Si", "C", "C", "C", "C", "C", "C", "C", "C", "C", "Si", "Si", "Si", "Si", "Si", "Si", "Si", "Si", "Si", "C", "C", "C", "C", "C", "C", "C", "C", "C", "Si", "Si", "Si", "Si", "Si", "Si", "Si", "Si", "Si", "C", "C", "C", "C", "C", "C", "C", "C", "C", "Si", "Si", "Si", "Si", "Si", "Si", "Si", "Si", "Si", "C", "C", "C", "C", "C", "C", "C", "C", "C", "Si", "Si", "Si", "Si", "Si", "Si", "Si", "Si", "Si", "C", "C", "C", "C", "C", "C", "C", "C", "C", "Si", "Si", "Si", "Si", "Si", "Si", "Si", "Si", "Si", "C", "C", "C", "C", "C", "C", "C", "C", "C", "Si", "Si", "Si", "Si", "Si", "Si", "Si", "Si", "Si", "C", "C", "C", "C", "C", "C", "C", "C", "C", "Si", "Si", "Si", "Si", "Si", "Si", "Si", "Si", "Si", "C", "C", "C", "C", "C", "C", "C", "C", "C", "Si", "Si", "Si", "Si", "Si", "Si", "Si", "Au", "Au", "Au", "Au", "Au", "Sb", "Sb", "Sb", "Sb", "Sb", "Sb", "Sb", "Sb", "Au", "Au", "Au", "Au", "Sb", "Sb", "Sb", "Sb", "Sb", "Sb", "Sb", "Sb", "Au", "Au", "Au", "Au", "Sb"], "cartesian_positions_angstrom": [[4.442, 3.989, -15.85], [4.211, -0.081, -15.752], [9.904, 2.041, -15.746], [6.069, 7.296, -15.431], [11.322, 5.395, -15.179], [6.435, 1.611, -12.968], [7.741, 4.759, -12.967], [2.94, 1.912, -12.943], [4.689, 4.198, -12.865], [9.31, 1.826, -12.865], [9.141, 7.316, -12.878], [12.218, 6.929, -12.802], [10.66, 4.488, -12.728], [5.943, 7.031, -12.769], [4.621, 4.423, -10.428], [9.223, 7.12, -10.424], [9.234, 1.777, -10.414], [6.186, 1.776, -10.373], [10.752, 4.445, -10.366], [12.309, 7.098, -10.398], [7.702, 4.467, -10.367], [6.138, 7.099, -10.392], [3.069, 1.787, -10.345], [10.758, 6.232, -9.769], [6.166, 3.558, -9.774], [4.625, 0.9, -9.777], [9.221, 3.548, -9.754], [1.535, 0.887, -9.76], [4.606, 6.196, -9.768], [3.075, 3.564, -9.758], [7.712, 0.876, -9.758], [7.694, 6.239, -9.757], [6.156, 3.555, -7.873], [10.763, 6.225, -7.871], [4.611, 6.209, -7.874], [4.619, 0.893, -7.872], [9.226, 3.55, -7.863], [1.538, 0.888, -7.868], [3.076, 3.56, -7.866], [7.702, 0.884, -7.867], [7.695, 6.227, -7.87], [4.616, 2.67, -7.251], [10.77, 7.998, -7.249], [9.229, 5.331, -7.248], [7.69, 2.661, -7.245], [6.155, 5.33, -7.252], [1.537, 2.666, -7.246], [3.081, 0.007, -7.247], [12.3, 5.332, -7.245], [4.619, 7.987, -7.246], [0.001, -0.002, -5.35], [1.538, 2.665, -5.35], [3.074, 5.33, -5.35], [3.079, 0.003, -5.351], [4.615, 2.666, -5.352], [6.154, 5.329, -5.353], [6.154, 0.002, -5.351], [7.691, 2.664, -5.35], [9.229, 5.33, -5.351], [7.692, 0.888, -4.721], [9.23, 3.554, -4.721], [10.767, 6.218, -4.721], [1.539, 0.888, -4.721], [3.076, 3.553, -4.722], [4.616, 6.216, -4.721], [4.617, 0.891, -4.721], [6.154, 3.553, -4.721], [7.691, 6.219, -4.722], [7.692, 0.888, -2.831], [9.23, 3.553, -2.831], [10.768, 6.217, -2.831], [1.538, 0.888, -2.831], [3.077, 3.553, -2.831], [4.615, 6.217, -2.831], [4.615, 0.888, -2.831], [6.153, 3.553, -2.831], [7.692, 6.217, -2.831], [6.153, 1.776, -2.204], [7.692, 4.441, -2.204], [9.23, 7.105, -2.204], [9.23, 1.776, -2.204], [10.768, 4.441, -2.204], [12.307, 7.105, -2.204], [3.077, 1.776, -2.204], [4.615, 4.441, -2.204], [6.153, 7.105, -2.204], [6.153, 1.776, -0.317], [7.692, 4.441, -0.317], [9.23, 7.105, -0.317], [9.23, 1.776, -0.317], [10.768, 4.441, -0.317], [12.307, 7.105, -0.317], [3.077, 1.776, -0.317], [4.615, 4.441, -0.317], [6.153, 7.105, -0.317], [0.0, 0.0, 0.307], [1.538, 2.664, 0.307], [3.077, 5.329, 0.307], [3.077, 0.0, 0.307], [4.615, 2.664, 0.307], [6.153, 5.329, 0.307], [6.153, 0.0, 0.307], [7.692, 2.664, 0.307], [9.23, 5.329, 0.307], [0.0, 0.0, 2.2], [1.538, 2.664, 2.2], [3.077, 5.329, 2.2], [3.077, 0.0, 2.2], [4.615, 2.664, 2.2], [6.153, 5.329, 2.2], [6.153, 0.0, 2.2], [7.692, 2.664, 2.2], [9.23, 5.329, 2.2], [6.153, 1.776, 2.831], [7.692, 4.441, 2.831], [9.23, 7.105, 2.831], [9.23, 1.776, 2.831], [10.768, 4.441, 2.831], [12.307, 7.105, 2.831], [3.077, 1.776, 2.831], [4.615, 4.441, 2.831], [6.153, 7.105, 2.831], [6.155, 1.77, 4.728], [7.7, 4.438, 4.705], [9.235, 7.116, 4.718], [9.244, 1.77, 4.734], [10.771, 4.442, 4.71], [12.31, 7.114, 4.72], [3.064, 1.774, 4.737], [4.611, 4.439, 4.711], [6.152, 7.116, 4.719], [7.7, 0.892, 5.377], [9.23, 3.555, 5.316], [10.773, 6.225, 5.329], [1.537, 0.868, 5.403], [3.08, 3.559, 5.331], [4.618, 6.219, 5.338], [4.608, 0.898, 5.372], [6.155, 3.552, 5.326], [7.691, 6.22, 5.317], [7.708, 6.22, 7.179], [6.158, 3.549, 7.191], [4.606, 6.219, 7.212], [10.775, 6.243, 7.212], [9.303, 3.53, 7.2], [3.015, 3.538, 7.226], [4.617, 0.901, 7.28], [7.697, 0.89, 7.294], [1.537, 0.916, 7.367], [9.249, 5.325, 7.767], [1.541, 2.668, 7.836], [6.148, 0.014, 7.836], [12.294, 5.329, 7.812], [6.165, 5.328, 7.812], [7.714, 2.697, 7.837], [4.61, 2.705, 7.868], [7.712, 7.961, 7.914], [13.829, 7.957, 7.957], [9.039, 5.331, 9.611], [7.954, 3.128, 9.634], [6.246, 4.999, 9.65], [3.233, 5.347, 9.68], [4.402, 3.153, 9.68], [8.045, 7.591, 9.726], [13.522, 7.601, 9.8], [10.669, 7.804, 9.989], [6.209, 6.899, 11.212], [8.061, 1.423, 11.299], [3.801, 1.443, 11.3], [10.687, 5.204, 11.352], [6.136, 3.257, 12.173], [8.381, 5.195, 12.907], [11.579, 7.44, 12.899], [2.556, 3.292, 12.922], [4.841, 6.182, 13.607], [8.173, 7.934, 13.684], [9.429, 2.014, 13.805], [5.991, 2.708, 14.971], [10.537, 8.049, 15.398], [3.685, 4.091, 15.362], [5.958, 8.012, 15.332], [8.372, 4.004, 15.478], [10.638, 5.403, 16.035], [2.469, 2.013, 16.861], [12.951, 8.059, 16.925], [7.006, 5.964, 16.854], [4.801, 0.748, 17.842], [8.288, 2.735, 17.976], [4.706, 4.651, 17.913], [10.519, 5.414, 18.921], [10.633, 2.783, 19.376], [8.13, 6.682, 19.218], [5.944, 2.735, 19.531], [12.797, 6.763, 19.349], [1.285, 0.162, 19.906]]}}], "notes_on_the_results": {"notes": ["the search could add or remove atoms at the chemical potentials given, as if from a reservoir, and the interface energy includes what that gained; had the two crystals been their only source, with pure elements left over, the same cells would give 1.96 J/m², or less if those elements reacted in turn"]}, "run_times": ["structure search with the learned potential PET-MAD (195 atoms): 1,223 s on 16 vCPUs (AMD EPYC).", "r²SCAN relaxation in our DFT code (195 atoms): 467 s on 16 vCPUs (Intel Xeon).", "r²SCAN single point in our DFT code (195 atoms): 685 s on 16 vCPUs (AMD EPYC)."]}